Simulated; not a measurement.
{"formula": "ZrRu6Ga5", "space_group": "Cmmm", "property": "relaxed structure and formation energy", "method": {"name": "r²SCAN", "program": "dft", "known_error": "On alloys and other crystals with few anions or none in our tests, it missed measured formation enthalpies by 0.05 eV per atom and volumes by 1.5% on average. Its competing phases and elements may have used any of our builds. Put on one zero, their energies agreed within 0.13 meV per atom in nine of ten, but about one magnetic run in fifty ended in another state."}, "notes": ["A learned potential took the relaxation's first steps, and DFT finished it. No distortion of lower symmetry was looked for, except any that an order of spins or orbitals brings, so the crystal may be unstable against one.", "The hull is built from a list of measured and predicted phases of these elements, in the same method. Most of those were relaxed by a learned potential and then loosely by DFT, which in a few left the potential's cell as it was.", "In our tests the cohesive energies of 22 transition metals missed by 0.4 eV per atom on average, and a compound carries its elements' errors in proportion.", "The states at the Fermi level are averaged over about 0.1 eV.", "A label such as Ru1 counts that element's sites, in the structure's order.", "The formation energy is relative to ω-Zr (lower in r²SCAN than its usual form), hcp Ru and α-Ga.", "Our list of phases has no other structure of this formula, so none was compared."], "caution": "Some of these results are doubtful; see the notes after them.", "structure": {"cell": {"a": 4.316, "b": 12.871, "c": 6.094}, "sites": [["Zr", "2a", 0, 0, 0], ["Ru", "4l", 0, 0.5, 0.2656], ["Ru", "8n", 0, 0.1737, 0.2544], ["Ga", "2d", 0, 0, 0.5], ["Ga", "4i", 0, 0.338, 0], ["Ga", "4j", 0, 0.3353, 0.5]], "relaxed_in": "r²SCAN", "before_relaxation": {"source": "a calculated one from the Alexandria database", "space_group": "Cmmm", "cell": {"a": 4.36, "b": 13.016, "c": 6.147}, "sites": [["Zr", "2a", 0, 0, 0], ["Ru", "4l", 0, 0.5, 0.2662], ["Ru", "8n", 0, 0.174, 0.2545], ["Ga", "2d", 0, 0, 0.5], ["Ga", "4i", 0, 0.3387, 0], ["Ga", "4j", 0, 0.3354, 0.5]]}}, "values": {"formation_energy_eV_per_atom": -0.447, "energy_above_hull_meV_per_atom": 0, "cohesive_energy_eV_per_atom": 5.25, "band_gap_eV": 0.0, "states_at_fermi_level_per_eV_per_atom": 0.78, "unenhanced_sommerfeld_coefficient_mJ_per_K2_per_mol_of_atoms": 1.84, "density_g_per_cm3": 10.26, "volume_Å3_per_atom": 14.11, "magnetic_order": "ferromagnetic", "kind_of_order_is_decided_in_this_method": false, "net_moment_μB_per_formula_unit": 0.26, "dimensions_of_bonding": 3, "is_polar": false, "nearest_neighbours_Å": {"Ru–Ga": 2.56, "Zr–Ru": 2.7}, "neighbours": {"Zr": "8 Ru (4 at 2.70 and 4 at 2.72 Å) and 6 Ga (4 at 3.00 and 2 at 3.05 Å)", "Ru1": "6 Ga (2 at 2.56, 2 at 2.59 and 2 at 2.64 Å), 2 Zr at 2.70 Å and 5 Ru (1 at 2.86 and 4 at 3.11 Å)", "Ru2": "7 Ga at 2.56 to 2.69 Å, 1 Zr at 2.72 Å and 6 Ru at 2.92 to 3.11 Å", "Ga1": "8 Ru (4 at 2.59 and 4 at 2.69 Å), 4 Ga at 3.03 Å and 2 Zr at 3.05 Å", "Ga2": "8 Ru (2 at 2.62, 2 at 2.64 and 4 at 2.66 Å), 2 Zr at 3.00 Å and 4 Ga (2 at 3.05 and 2 at 3.13 Å)", "Ga3": "8 Ru (4 at 2.56 and 4 at 2.63 Å) and 6 Ga (2 at 3.03, 2 at 3.05 and 2 at 3.08 Å)"}, "lowest_mixture_of_other_formulas": [{"formula": "ZrRu3Ga2", "space_group": "P-3m1", "share_of_atoms": 0.5, "formation_energy_eV_per_atom": -0.549, "structure_is_by_analogy": true}, {"formula": "RuGa2", "space_group": "Fddd", "share_of_atoms": 0.375, "formation_energy_eV_per_atom": -0.439, "structure_is_from": "the Materials Project"}, {"formula": "Ru", "share_of_atoms": 0.125}], "energy_above_that_mixture_meV_per_atom": -8}, "notes_on_the_results": {"notes": ["The relaxed crystal is itself among the listed phases, one from Alexandria.", "The magnetic order is undecided, since the lowest states are too close to rank with confidence. DFT often gives a metal weak moments that the real one lacks, so this one's may not be real."]}, "run_times": {"relaxation_and_ground_state": ["The learned potential PET-MAD, first guess at the structure, which DFT may not use (12 atoms): 9 s on 4 vCPUs (AMD EPYC).", "r²SCAN single point, 6 runs (12 atoms): from 12 s (192 k-points, light settings) to 39 s (192 k-points, spin-polarised, light settings) on 4 vCPUs (AMD EPYC), summing to 2.6 min.", "r²SCAN single point, 5 runs: from 10 s (12 atoms, 540 k-points) to 29 s (12 atoms, 540 k-points, spin-polarised) on 16 vCPUs (AMD EPYC), summing to 88 s.", "r²SCAN relaxation (12 atoms, 216 k-points, spin-polarised, 4 steps): 19 s on 16 vCPUs (AMD EPYC).", "r²SCAN single point with band energies (12 atoms, 540 k-points, bands at 238 k-points, spin-polarised): 43 s on 16 vCPUs (AMD EPYC).", "Together these used 51 vCPU-minutes."]}}